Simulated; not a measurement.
{"formula": "Hf4Rh5Pt", "space_group": "C2/m", "property": "relaxed structure and formation energy", "method": {"name": "r²SCAN", "program": "dft", "known_error": "On alloys and other crystals with few anions or none in our tests, it missed measured formation enthalpies by 0.05 eV per atom and volumes by 1.5% on average. Its competing phases and elements may have used any of our builds. Put on one zero, their energies agreed within 0.13 meV per atom in nine of ten, but about one magnetic run in fifty ended in another state."}, "notes": ["A learned potential took the relaxation's first steps, and DFT finished it. No distortion of lower symmetry was looked for, except any that an order of spins or orbitals brings, so the crystal may be unstable against one.", "The values with spin–orbit coupling rest on a further run, with no atom moved. All the others leave it out.", "The hull is built from a list of measured and predicted phases of these elements, in the same method. Most of those were relaxed by a learned potential and then loosely by DFT, which in a few left the potential's cell as it was.", "In our tests the cohesive energies of 22 transition metals missed by 0.4 eV per atom on average, and a compound carries its elements' errors in proportion.", "The states at the Fermi level are averaged over about 0.1 eV.", "A label such as Hf1 counts that element's sites, in the structure's order.", "The formation energy is relative to hcp Hf, fcc Rh and fcc Pt.", "Our list of phases has no other structure of this formula, so none was compared."], "values": {"formation_energy_eV_per_atom": -0.987, "energy_above_hull_meV_per_atom": 13, "cohesive_energy_eV_per_atom": 6.82, "band_gap_eV": 0.0, "states_at_fermi_level_per_eV_per_atom": 0.32, "unenhanced_sommerfeld_coefficient_mJ_per_K2_per_mol_of_atoms": 0.75, "density_g_per_cm3": 14.32, "volume_Å3_per_atom": 16.51, "magnetic_order": "none", "formation_energy_with_spin_orbit_eV_per_atom": -0.988, "band_gap_with_spin_orbit_eV": 0.0, "states_at_fermi_level_with_spin_orbit_per_eV_per_atom": 0.32, "dimensions_of_bonding": 3, "is_polar": false, "nearest_neighbours_Å": {"Hf–Rh": 2.67, "Hf–Pt": 2.77}, "neighbours": {"Hf1": "7 Rh at 2.67 to 2.86 Å, 1 Pt at 2.77 Å and 5 Hf (2 at 3.21, 2 at 3.22 and 1 at 3.53 Å)", "Hf2": "8 Rh at 2.71 to 3.05 Å, 2 Pt at 2.87 Å and 4 Hf (2 at 3.22, 1 at 3.42 and 1 at 3.53 Å)", "Rh1": "4 Hf at 2.74 Å, 2 Pt at 2.79 Å and 6 Rh (2 at 2.88 and 4 at 3.01 Å) [cuboctahedron]", "Rh2": "7 Hf at 2.68 to 3.05 Å and 6 Rh at 2.88 to 3.21 Å", "Rh3": "6 Hf at 2.67 to 2.93 Å, 2 Pt at 2.99 Å and 5 Rh (2 at 3.01, 2 at 3.06 and 1 at 3.21 Å)", "Pt": "6 Hf (2 at 2.77 and 4 at 2.87 Å) and 6 Rh (2 at 2.79 and 4 at 2.99 Å) [cuboctahedron]"}, "lowest_mixture_of_other_formulas": [{"formula": "Hf3Rh5", "space_group": "Pbam", "share_of_atoms": 0.8, "formation_energy_eV_per_atom": -0.945, "structure_is_from": "the Materials Project"}, {"formula": "HfPt", "space_group": "Cmcm", "share_of_atoms": 0.2, "formation_energy_eV_per_atom": -1.221, "structure_is_from": "the Materials Project"}], "energy_above_that_mixture_meV_per_atom": 13}, "structure": {"cell": {"a": 14.745, "b": 4.27, "c": 5.575, "beta": 109.79}, "sites": [["Hf", "4i", 0.1988, 0, 0.6272], ["Hf", "4i", 0.4161, 0, 0.1499], ["Rh", "2a", 0, 0, 0], ["Rh", "4i", 0.2057, 0, 0.12], ["Rh", "4i", 0.3861, 0, 0.6435], ["Pt", "2c", 0, 0, 0.5]], "relaxed_in": "r²SCAN", "before_relaxation": {"source": "a guess, made by putting other elements into another crystal's structure, and relaxing or resizing it with learned potentials", "space_group": "C2/m", "cell": {"a": 14.706, "b": 4.285, "c": 5.583, "beta": 109.72}, "sites": [["Hf", "4i", 0.1979, 0, 0.625], ["Hf", "4i", 0.4158, 0, 0.1475], ["Rh", "2a", 0, 0, 0], ["Rh", "4i", 0.2086, 0, 0.1275], ["Rh", "4i", 0.3875, 0, 0.6424], ["Pt", "2c", 0, 0, 0.5]]}}, "notes_on_the_results": {"notes": ["The relaxed crystal is itself among the listed phases, one built by analogy with a form of Hf₄Rh₅Ir.", "No lower state came from starting with parallel spins."]}, "run_times": {"relaxation_and_ground_state": ["The learned potential PET-MAD, first guess at the structure, which DFT may not use (10 atoms): 11 s on 4 vCPUs (AMD EPYC).", "r²SCAN single point, 2 runs (10 atoms): 13 s (64 k-points, spin-polarised) and 27 s (200 k-points, light settings) on 4 vCPUs.", "r²SCAN single point, 3 runs (10 atoms): from 8 s (576 k-points) to 19 s (200 k-points, spin-polarised, light settings) on 16 vCPUs, summing to 39 s.", "r²SCAN relaxation (10 atoms, 243 k-points, 6 steps): 60 s on 16 vCPUs (Intel Xeon).", "r²SCAN single point with band energies (10 atoms, 315 k-points, bands at 372 k-points): 33 s on 16 vCPUs (Intel Xeon).", "r²SCAN single point with density of states (10 atoms, 120 k-points, 960-point k-mesh for the density of states): 19 s on 16 vCPUs (Intel Xeon).", "r²SCAN+SOC single point with density of states (10 atoms, 120 k-points, 960-point k-mesh for the density of states): 94 s on 16 vCPUs (Intel Xeon).", "Together these used 69 vCPU-minutes."]}}